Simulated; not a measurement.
{"formula": "Sc3OsC4", "space_group": "Immm", "property": "plasma frequency and Fermi velocity", "method": {"name": "r²SCAN", "program": "The DFT code and BoltzTraP2 26.3.1", "known_error": "In our tests on 28 metals, its plasma frequencies missed the measured ones by 13% in the median and were mostly too high, most of all in the magnets Fe and FeSn, at 1.7 and 2.6 times the measured."}, "notes": ["BoltzTraP2 interpolated the bands from 408 irreducible k-points. The sums over the Fermi surface are at 300 K, without spin–orbit coupling. The plasma frequency is Drude's, unscreened. All electrons are taken to have one mean free path λ, which isn't calculated. Correlations that make electrons heavier are left out."], "structure": {"cell": {"a": 3.34, "b": 4.473, "c": 12.345}, "sites": [["Sc", "2a", 0, 0, 0], ["Sc", "4j", 0.5, 0, 0.3092], ["Os", "2c", 0.5, 0.5, 0], ["C", "8l", 0, 0.3392, 0.3717]], "relaxed_in": "r²SCAN", "starting_structure": "a measured one from the Crystallography Open Database"}, "values": {"plasma_frequency_eV": 3.55, "rms_fermi_velocity_1e5_m_per_s": 4.47, "resistivity_times_mean_free_path_1e-16_ohm_m2": 18.3, "lowest_plasma_frequency_eV": 1.93, "highest_plasma_frequency_eV": 5.11, "resistivity_times_mean_free_path_along_best_axis_1e-16_ohm_m2": 8.92, "resistivity_times_mean_free_path_along_worst_axis_1e-16_ohm_m2": 56.5}, "ground_state": {"method": "r²SCAN", "program": "dft", "energy_above_hull_meV_per_atom": 2, "magnetic_order": "none"}, "notes_on_the_results": {"notes": ["The plasma frequency is 5.11 eV along b, 2.81 along a and 1.93 along c, with a root mean square of 3.55. On their own k-mesh, these sums have 0.28 states per eV and atom at the Fermi level.", "The resistivity times λ is 8.92 × 10⁻¹⁶ Ω m² along b, 28.9 along a and 56.5 along c, with a harmonic mean of 18.3."]}, "run_times": {"this_property": ["r²SCAN single point with band energies (8 atoms, 480 k-points, bands at 145 k-points): 18 s on 4 vCPUs (AMD EPYC).", "r²SCAN single point with band energies, 2 runs (8 atoms, 480 k-points): 8 s (bands at 408 k-points) and 8 s (bands at 320 k-points) on 16 vCPUs (AMD EPYC).", "BoltzTraP2, band interpolation and Boltzmann transport, 2 runs (8 atoms, 3 bands): 4 s (145 irreducible k-points) and 5 s (408 irreducible k-points) on 4 vCPUs (AMD EPYC).", "Together these used 6.1 vCPU-minutes."]}}